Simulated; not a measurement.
{"material": "amorphous Si₉₅Al₅ oxynitride with 52% N", "nominal_atomic_percent": {"Al": 1.95, "N": 31.75, "O": 29.3, "Si": 37.0}, "how_its_cells_were_made": "The learned potential PET-MAD-S 1.6 cooled 6 melts of about 100 atoms (starting temperature 3600 to 4400 K) at 80 to 96 K/ps, with its pressure corrected to DFT's, to 45% of their starting temperature, and then to 300 K in a few ps. VASP, in r²SCAN+rVV10 without spin, then relaxed each glass's atoms and volume at 0 K. Springs kept the hot anions from pairing. So fast a quench leaves more disorder than a real glass has, and the composition may really crystallise or unmix.", "cell": "Number 6 of 6. One cell's values scatter about the glass's.", "atoms_in_the_cell": {"Al": 2, "N": 32, "O": 29, "Si": 37}, "structure": {"method": "A learned potential's quench, last relaxed in r²SCAN+rVV10 by our DFT code.", "cubic_cell_side_angstrom": 10.697, "positions_angstrom": {"Al": [[4.13, 4.99, 6.17], [0.05, 0.59, 6.36]], "N": [[1.2, 3.6, 8.32], [6.0, 7.39, 9.85], [0.56, 10.04, 5.04], [6.15, 8.43, 7.27], [4.08, 1.3, 5.68], [6.92, 1.89, 5.05], [7.97, 0.52, 2.97], [0.31, 9.94, 10.49], [9.47, 2.99, 3.73], [10.66, 0.65, 2.49], [1.66, 7.5, 0.5], [4.36, 4.15, 2.18], [8.6, 8.06, 8.66], [5.4, 3.73, 6.27], [0.13, 5.08, 10.43], [9.87, 5.76, 7.84], [2.05, 1.32, 9.71], [1.47, 9.48, 2.24], [5.87, 6.56, 2.18], [2.08, 5.0, 1.76], [4.12, 8.9, 4.96], [7.07, 5.84, 8.19], [9.28, 8.93, 1.82], [4.25, 8.62, 1.3], [8.13, 4.2, 6.02], [6.53, 10.24, 0.9], [6.4, 1.46, 7.59], [10.19, 6.09, 1.85], [3.9, 5.68, 4.32], [8.98, 3.71, 8.77], [2.74, 3.86, 6.06], [9.32, 1.75, 6.27]], "O": [[1.89, 7.51, 5.51], [3.85, 2.54, 8.11], [8.21, 10.25, 6.8], [6.45, 4.49, 3.89], [4.09, 6.07, 0.23], [0.73, 7.83, 8.69], [4.41, 6.33, 7.3], [9.91, 1.63, 10.12], [2.76, 9.43, 9.65], [8.74, 3.62, 0.75], [1.34, 1.89, 5.98], [10.14, 8.08, 6.45], [2.63, 0.49, 3.9], [6.92, 8.9, 3.04], [2.48, 3.0, 3.7], [10.65, 7.69, 3.89], [0.27, 0.18, 8.02], [3.76, 0.41, 0.97], [6.31, 10.14, 5.19], [8.23, 6.13, 0.09], [5.11, 0.26, 3.24], [7.26, 10.22, 9.16], [0.01, 4.12, 5.86], [6.22, 7.31, 4.86], [7.18, 1.97, 10.1], [2.7, 7.39, 3.02], [4.78, 0.49, 9.4], [8.3, 6.77, 3.41], [3.21, 3.74, 10.27]], "Si": [[6.63, 0.59, 4.03], [1.34, 8.64, 9.93], [4.02, 10.64, 4.6], [5.28, 5.22, 3.08], [9.37, 5.13, 0.68], [0.95, 5.98, 0.95], [5.15, 7.23, 0.67], [1.25, 3.51, 6.64], [0.41, 0.67, 9.53], [9.34, 1.53, 3.1], [6.83, 7.35, 3.35], [7.74, 1.15, 6.51], [2.58, 2.83, 9.09], [8.64, 2.68, 10.07], [10.53, 4.53, 8.86], [10.04, 7.44, 7.93], [6.37, 0.85, 9.22], [5.72, 8.67, 5.64], [9.42, 3.24, 5.37], [2.92, 4.46, 3.15], [7.58, 9.24, 7.93], [2.78, 2.36, 5.19], [8.35, 4.87, 7.59], [0.48, 8.35, 5.25], [5.01, 10.17, 1.46], [6.72, 3.62, 5.26], [7.62, 6.87, 9.51], [9.6, 7.41, 2.71], [10.69, 9.91, 1.45], [7.74, 9.8, 1.94], [4.97, 2.23, 6.95], [3.5, 4.69, 0.81], [2.58, 8.31, 1.72], [1.16, 10.56, 3.52], [3.32, 0.23, 10.08], [3.19, 7.41, 4.53], [5.7, 6.92, 8.09]]}}, "density": {"method": "The volume that VASP's r²SCAN+rVV10 gave after the learned potential's quench.", "known_error": "It was 4% from the measured density (root mean square) in 45 oxide glasses and dense films.", "g_per_cm3": 2.72}, "thermal_conductivity": {"method": "Calculated by the harmonic theory of Allen and Feldman, in r²SCAN+rVV10 without spin, by our plane-wave PAW DFT code. That relaxed the cell's atoms again at its volume, to 0.003 eV/Å, and found its force constants by perturbation theory, at 500 eV and Γ. They were interpolated to 4×4×4 wavevectors, with the long-ranged forces of the Born charges. A mode's diffusivity sums its couplings to the others by the heat flux, and we gave that sum's delta function a Gaussian's standard deviation of 1.7 meV, which is four spacings of the lower half of the modes. The modes have Bose–Einstein statistics, and the structure is frozen at every temperature. Anharmonicity, the long free paths of sound waves, any electrons' heat and a film's interfaces are left out.", "known_error": "It usually reads low, and it failed its check on films. For about 55 bulk oxide glasses at room temperature, it gave a median 0.8 of the measured value, and 0.65 to 1.1 for eight in ten. About a quarter of those were measured as diffusivities, which we multiplied by our own heat capacities. For 19 oxide and nitride films the median was 0.8 too, but that range was 0.5 to 1.6, and it predicted the changes between one laboratory's films no better than assuming none. In–Zn and In–Ga–Zn oxides read 0.45 to 0.75, and no oxide of Hf or Zr could be checked. Other temperatures are nearly unchecked, and the cold values can be much lower still, as Si₃N₄'s was at 100 K.", "at_300_k_w_per_m_k": 1.11, "along_x_y_and_z_at_300_k_w_per_m_k": [1.28, 1.05, 0.99], "by_temperature_w_per_m_k": {"100 K": 0.438, "150 K": 0.681, "200 K": 0.864, "250 K": 1.0, "300 K": 1.11, "400 K": 1.25, "500 K": 1.34, "600 K": 1.4}}, "dielectric_response": {"method": "Perturbation theory in r²SCAN+rVV10 by our DFT code, on a shifted 2×2×2 mesh, with the ions' part from the harmonic modes at Γ. One soft mode can dominate that part in a cell.", "known_error": "These weren't themselves checked against measurements. In 356 oxide cells both constants were a median 2% above those of a method in VASP, whose static constant erred by about 25% against measured oxides. That one was 1.6 to 1.8 times too high for five of nine films with much La or Zr, and only 0.4 to 0.6 of the four highest measured constants, those of Nb₂O₅, SrTa₂O₆, LaLuO₃ and a bismuth borate.", "electronic_dielectric_constant": 3.11, "static_dielectric_constant": 6.55, "mean_born_charges_e": {"Al": 2.8, "N": -2.18, "O": -1.88, "Si": 3.21}}, "run_times": ["r²SCAN+rVV10 relaxation, perturbation theory with a field and Allen–Feldman sums in our DFT code (100 atoms): 350 s on 16 vCPUs (AMD EPYC)."]}